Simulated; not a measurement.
{"material": "A free film of rutile (P4₂/mnm) TiO2 with (110) faces, 6 layers of cations thick, in a 2×1 cell, at its crystal's own lattice, bare, doped with 1 × (2 Al for Ti and 1 O vacancy) in the cell", "series": ["A free film of a compound in the phase rutile (P4₂/mnm) with (110) faces, 6 layers of cations thick, in a 2×1 cell, at its crystal's own lattice, bare, doped with 1 × (2 Al for the host's cation and 1 O vacancy) in the cell. What changes is the compound.", "A free film of rutile (P4₂/mnm) TiO2 with (110) faces, 6 layers of cations thick, in a 2×1 cell, at its crystal's own lattice, bare, doped with 1 × (a dopant's neutral group) in the cell. What changes is the dopant.", "A free film of TiO2, 6 layers of cations thick, with 4 in each, at its crystal's own lattice, doped with 1 × (2 Al for Ti and 1 O vacancy) in the cell. What changes is the phase and its face."], "method": "Plane-wave PAW DFT in VASP 6.6.1, with static nuclei and a 600 eV cutoff, on a neutral periodic film of Ti22Al2O47 with 14 Å of vacuum and a dipole correction. It was cut from the crystal's r²SCAN+rVV10 structure (indexed on a cell of 4.584, 4.584 and 2.951 Å at 90.0°, 90.0° and 90.0°), with a face of 5.901 × 6.483 Å at 90.0°. Energies are on a 2×1 k-mesh that is shifted off Γ. Levels are on a 2×2 one with Γ, which can miss a band's edge, and so are HSE06's energies, as differences from r²SCAN+rVV10's. One-shot HSE06 is HSE06's energy and levels on r²SCAN+rVV10's orbitals, without self-consistency. There is no vibrational energy, substrate or electrode. The cell has 24 cation sites, 4 in each layer, so the dopants aren't dilute. At each depth the learned potential PET-MAD, with an electrostatic term of ours, searched their sites and surroundings, from the undoped film's r²SCAN+rVV10 structure. The dopants stay in the named layers of cations, or for an anion beside them, and anything that only balances their charge may lie about a layer further. The middle is only 2 layers under a face's, so it isn't the bulk. It is both central layers, which dopants may share, so the sign of the vacuum's step there can depend on which the search took. r²SCAN+rVV10 relaxed the lowest few, with every atom free and steps from PET-MAD, and the other functionals' values are single points on the lowest that keeps the phase, or failing that the lowest. For the solution energy the undoped film takes up 2 cations of corundum and gives off 2 cations of rutile TiO2. By our own mark, a doped film keeps its phase if the bonds of the half of its cations that lie furthest from the dopants are, as vectors, within 0.16 Å of the undoped film's on average.", "known_errors": ["r²SCAN+rVV10's segregation energies, against 4 estimated from annealed surfaces (Y in ZrO2 and Al2O3, Ca in MgO and Mg in Al2O3): 143% off on average (our mark is 50%), and 3 are too large in size; 4 of 4 have the right sign. This missed our marks. Their trends across dopants, and the solution energies, are unchecked.", "The crystals' ionisation energies in HSE06, one-shot or self-consistent, against 9 from photoemission on oxides and GaN: 7% off on average (our mark is 10%), and 3 are too large in size; the changes between them are 71% off (mark 50%), and 24 of 27 go the right way. This missed our marks.", "A search with twice the effort, from another seed, found a lower form, by over 0.05 eV a cell, in 3 of 35 of the dopants' depths that keep their phase. The largest gain was 1.05 eV a cell, or 70% of their mean solution energy.", "In PBEsol, Quantum ESPRESSO's energies for each area differ from VASP's by 1.1% on average, in 82 of our bare films.", "On average over the 83 of our bare TiO2 films that had both, one-shot HSE06 differs from self-consistent HSE06 by 1.2% in the energy for each area, -0.04 eV (-0.4%) in the ionisation energy and +0.40 eV (+10.1%) in the gap.", "All these functionals put the anatase, brookite and α-PbO₂-type crystals under rutile, but calorimetry has the first two 27 and 7 meV per cation over it (Ranade et al., 2002), so comparisons of TiO2's phases are biased against rutile.", "A dopant's own empty level may be further off. One-shot gaps are wider than self-consistent ones by 10% in TiO2, 32% in CeO2, and within 5% of them in our other compounds that had both.", "A doped film often has several nearly tied forms, and which is lowest can change the vacuum's step by 1 eV, or as much as its whole size."], "thickness_at_the_crystal's_density_nm": 1.94, "segregation_energy_eV_per_Al": {"about": "The film's energy with the dopants there, over that with them in its middle.", "in the top layer": {"r²SCAN+rVV10": -0.101, "r²SCAN": -0.083, "PBEsol": -0.035, "LDA": -0.003, "one-shot HSE06": -0.077, "methods_agree_on_the_sign": "too close to tell"}, "in the second layer": {"r²SCAN+rVV10": 0.032, "r²SCAN": 0.036, "PBEsol": 0.034, "LDA": 0.028, "one-shot HSE06": 0.038, "methods_agree_on_the_sign": "too close to tell"}}, "about_the_edges": "Against the vacuum beside each face. The film's own edges are its last filled and first empty levels, wherever in the film they lie.", "the_undoped_film's_own_edges_eV": {"r²SCAN+rVV10": {"top": {"ionisation_energy": 7.62, "electron_affinity": 5.25}, "bottom": {"ionisation_energy": 7.62, "electron_affinity": 5.26}, "gap": 2.36}, "one-shot HSE06": {"top": {"ionisation_energy": 8.31, "electron_affinity": 4.34}, "bottom": {"ionisation_energy": 8.31, "electron_affinity": 4.35}, "gap": 3.97}}, "about_the_sites": "Coordinations are Hoppe's effective ones, with their weighted bond lengths, and charges are Bader's. A vacancy's place is the undoped film's O site that is left over when the others are paired with the doped film's anions. Those often move so that two or more sites share the vacancy, and another of them, a few Å away, could then as well have been given.", "with_the_dopants": {"in the top layer": {"search": "PET-MAD relaxed 801 starts, of which 0 left the phase, and r²SCAN+rVV10 relaxed 2. Of PET-MAD's starts, 5 came from the forms that like dopants or hosts take. The others ended +0.03 eV from this one.", "r²SCAN+rVV10_change_in_the_bonds_far_from_them_A": 0.01, "that_change_in_each_layer_from_the_top_A": [0.54, 0.07, 0.03, 0.02, 0.01, 0.0], "solution_energy_eV_per_Al": {"r²SCAN+rVV10": 0.882, "r²SCAN": 0.85, "PBEsol": 0.874, "LDA": 0.948, "one-shot HSE06": 0.829, "methods_agree_on_the_sign": "yes"}, "change_from_the_undoped_film_in_the_top's_vacuum_over_the_bottom's_eV": {"r²SCAN+rVV10": -0.4, "r²SCAN": -0.4, "PBEsol": -0.39, "LDA": -0.4}, "the_film's_own_edges_eV": {"r²SCAN+rVV10": {"top": {"ionisation_energy": 7.22, "electron_affinity": 4.87}, "bottom": {"ionisation_energy": 7.62, "electron_affinity": 5.27}, "gap": 2.35}, "one-shot HSE06": {"top": {"ionisation_energy": 7.91, "electron_affinity": 3.97}, "bottom": {"ionisation_energy": 8.31, "electron_affinity": 4.37}, "gap": 3.94}}, "r²SCAN+rVV10_sites": [{"what": "Al", "depth_under_the_top_layer_A": 0.24, "coordination": 3.9, "bond_A": 1.794, "bader_charge_e": 2.48}, {"what": "Al", "depth_under_the_top_layer_A": 0.24, "distances_to_those_before_A": [2.57], "coordination": 3.9, "bond_A": 1.794, "bader_charge_e": 2.48}, {"what": "O vacancy", "depth_under_the_top_layer_A": -0.2, "distances_to_those_before_A": [2.26, 2.26]}]}, "in the second layer": {"search": "PET-MAD relaxed 801 starts, of which 0 left the phase, and r²SCAN+rVV10 relaxed 3. Of PET-MAD's starts, 5 came from the forms that like dopants or hosts take. The others ended +0.27 and +0.32 eV from this one.", "r²SCAN+rVV10_change_in_the_bonds_far_from_them_A": 0.02, "that_change_in_each_layer_from_the_top_A": [0.09, 0.54, 0.08, 0.03, 0.01, 0.0], "solution_energy_eV_per_Al": {"r²SCAN+rVV10": 1.015, "r²SCAN": 0.97, "PBEsol": 0.944, "LDA": 0.979, "one-shot HSE06": 0.944, "methods_agree_on_the_sign": "yes"}, "change_from_the_undoped_film_in_the_top's_vacuum_over_the_bottom's_eV": {"r²SCAN+rVV10": 0.52, "r²SCAN": 0.52, "PBEsol": 0.5, "LDA": 0.5}, "the_film's_own_edges_eV": {"r²SCAN+rVV10": {"top": {"ionisation_energy": 8.03, "electron_affinity": 5.83}, "bottom": {"ionisation_energy": 7.52, "electron_affinity": 5.31}, "gap": 2.2}, "one-shot HSE06": {"top": {"ionisation_energy": 8.7, "electron_affinity": 4.93}, "bottom": {"ionisation_energy": 8.18, "electron_affinity": 4.42}, "gap": 3.76}}, "r²SCAN+rVV10_sites": [{"what": "Al", "depth_under_the_top_layer_A": 3.02, "coordination": 4.8, "bond_A": 1.843, "bader_charge_e": 2.5}, {"what": "Al", "depth_under_the_top_layer_A": 3.24, "distances_to_those_before_A": [3.15], "coordination": 4.9, "bond_A": 1.846, "bader_charge_e": 2.5}, {"what": "O vacancy", "depth_under_the_top_layer_A": 3.07, "distances_to_those_before_A": [2.2, 2.24]}]}, "in the middle": {"search": "PET-MAD relaxed 803 starts, of which 0 left the phase, and r²SCAN+rVV10 relaxed 3. Of PET-MAD's starts, 7 came from the forms that like dopants or hosts take. The others ended +0.22 and +0.44 eV from this one.", "r²SCAN+rVV10_change_in_the_bonds_far_from_them_A": 0.02, "that_change_in_each_layer_from_the_top_A": [0.02, 0.07, 0.53, 0.09, 0.04, 0.02], "solution_energy_eV_per_Al": {"r²SCAN+rVV10": 0.983, "r²SCAN": 0.934, "PBEsol": 0.91, "LDA": 0.951, "one-shot HSE06": 0.906, "methods_agree_on_the_sign": "yes"}, "change_from_the_undoped_film_in_the_top's_vacuum_over_the_bottom's_eV": {"r²SCAN+rVV10": -0.34, "r²SCAN": -0.34, "PBEsol": -0.34, "LDA": -0.34}, "the_film's_own_edges_eV": {"r²SCAN+rVV10": {"top": {"ionisation_energy": 7.35, "electron_affinity": 5.37}, "bottom": {"ionisation_energy": 7.69, "electron_affinity": 5.72}, "gap": 1.98}, "one-shot HSE06": {"top": {"ionisation_energy": 8.04, "electron_affinity": 4.45}, "bottom": {"ionisation_energy": 8.38, "electron_affinity": 4.8}, "gap": 3.59}}, "r²SCAN+rVV10_sites": [{"what": "Al", "depth_under_the_top_layer_A": 6.53, "coordination": 4.8, "bond_A": 1.842, "bader_charge_e": 2.5}, {"what": "Al", "depth_under_the_top_layer_A": 6.53, "distances_to_those_before_A": [2.59], "coordination": 4.8, "bond_A": 1.842, "bader_charge_e": 2.5}, {"what": "O vacancy", "depth_under_the_top_layer_A": 6.41, "distances_to_those_before_A": [2.24, 2.24]}]}}, "r²SCAN+rVV10_structure_with_the_dopants_in_the_top_layer": {"cell_A": [[5.901, 0.0, 0.0], [0.0, 6.483, 0.0], [0.0, 0.0, 32.8]], "fractional_positions": {"O": "0.9873 0.0197 0.7868; 0.5126 0.0197 0.7868; 0.7499 0.6274 0.7566; 0.2499 0.3434 0.7533; 0.2499 0.7215 0.7514; 0.9861 0.0048 0.7126; 0.5139 0.0047 0.7126; 0.5041 0.4995 0.6888; 0.9960 0.4996 0.6888; 0.2501 0.8057 0.6525; 0.2500 0.1963 0.6517; 0.7501 0.8057 0.6512; 0.7500 0.1966 0.6500; 0.0011 0.5018 0.6115; 0.4989 0.5018 0.6115; 0.4993 0.9981 0.5910; 0.0010 0.9981 0.5910; 0.7502 0.3030 0.5516; 0.2502 0.3030 0.5514; 0.7501 0.6949 0.5512; 0.2501 0.6949 0.5510; 0.9997 0.9992 0.5135; 0.5008 0.9992 0.5135; 0.0000 0.4979 0.4905; 0.5003 0.4979 0.4905; 0.2504 0.8036 0.4523; 0.7504 0.8036 0.4523; 0.2503 0.1929 0.4522; 0.7503 0.1929 0.4521; 0.0005 0.4984 0.4128; 0.5003 0.4984 0.4128; 0.0002 0.9982 0.3918; 0.5001 0.9982 0.3918; 0.7502 0.3002 0.3519; 0.2502 0.3002 0.3519; 0.7501 0.6966 0.3519; 0.2501 0.6966 0.3518; 0.0000 0.9984 0.3140; 0.5001 0.9984 0.3140; 0.0001 0.4984 0.2909; 0.5001 0.4984 0.2909; 0.2499 0.1867 0.2490; 0.7499 0.1867 0.2490; 0.2499 0.8100 0.2490; 0.7499 0.8100 0.2490; 0.9999 0.4984 0.2132; 0.4999 0.4984 0.2132", "Ti": "0.2499 0.0362 0.7558; 0.7500 0.9397 0.7552; 0.9991 0.0015 0.6551; 0.5007 0.0015 0.6551; 0.7499 0.4996 0.6488; 0.2499 0.5003 0.6468; 0.7501 0.9985 0.5549; 0.2501 0.9984 0.5545; 0.5001 0.4986 0.5476; 0.9999 0.4987 0.5476; 0.0008 0.9982 0.4566; 0.5009 0.9981 0.4566; 0.2510 0.4980 0.4487; 0.7510 0.4980 0.4487; 0.7502 0.9988 0.3568; 0.2502 0.9988 0.3568; 0.0002 0.4987 0.3463; 0.5002 0.4987 0.3463; 0.9999 0.9984 0.2594; 0.4999 0.9984 0.2594; 0.2498 0.4984 0.2455; 0.7498 0.4984 0.2455", "Al": "0.0323 0.5386 0.7408; 0.4675 0.5386 0.7408"}}, "run_times": ["a crystal's r²SCAN+rVV10 relaxation in VASP, with steps from PET-MAD, 3 runs (6 to 10 atoms): 218 to 385 s each on 8 vCPUs (AMD EPYC, Intel Xeon).", "a search of the faces with the learned potential PET-MAD, 4 runs (36 to 72 atoms): 146 to 462 s each on 16 vCPUs (AMD EPYC).", "a film's r²SCAN+rVV10 relaxation in VASP, with steps from PET-MAD, 17 runs (36 to 72 atoms): 699 to 2,395 s each on 16 vCPUs (AMD EPYC, Intel Xeon).", "a crystal's r²SCAN+rVV10 relaxation in VASP, with steps from PET-MAD, 2 runs (12 to 24 atoms): 394 to 976 s each on 16 vCPUs (AMD EPYC, Intel Xeon).", "a search of the dopants' sites with the learned potential PET-MAD, 12 runs (71 atoms): 180 to 451 s each on 32 vCPUs (AMD EPYC, Intel Xeon).", "a search of the dopants' sites with the learned potential PET-MAD, 5 runs (71 atoms): 26 to 86 s each on 8 vCPUs (AMD EPYC, Intel Xeon).", "a film's single points in VASP, in r²SCAN+rVV10, r²SCAN, PBEsol and the LDA, with Bader's charges by critic2, 4 runs (71 to 72 atoms): 1,733 to 3,639 s each on 16 vCPUs (AMD EPYC, Intel Xeon).", "a film's one-shot HSE06 single point in VASP, after one in r²SCAN+rVV10, 4 runs (71 to 72 atoms): 2,162 to 2,793 s each on 16 vCPUs (AMD EPYC, Intel Xeon).", "a crystal's single points in VASP, in r²SCAN+rVV10, r²SCAN, PBEsol and the LDA, with Bader's charges by critic2, 3 runs (6 to 12 atoms): 165 to 283 s each on 8 vCPUs (AMD EPYC).", "a crystal's one-shot HSE06 single point in VASP, after one in r²SCAN+rVV10, 3 runs (6 to 12 atoms): 153 to 351 s each on 8 vCPUs (AMD EPYC)."]}